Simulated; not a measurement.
{"formula": "Bi2WO6", "space_group": "P4_2/mnm", "property": "refractive index and optical absorption", "method": {"name": "r²SCAN with spin–orbit coupling, by independent particles, with the shift that would give HSE06's gap without the coupling, and without excitons, local fields or phonons", "program": "dft", "known_error": "In our tests it missed 15 measured gaps of compounds of Tl, Pb or Bi by 0.4 eV on average, mostly too low, and eight refractive indices were 4% too high."}, "notes": ["Each transition is smeared by 0.1 eV, which limits how well an onset is placed.", "The onsets share the error of HSE06's gap. In our tests on 25 oxides of early transition metals to which it gave 2 to 4 eV, HSE06 missed the measured gap, mostly an edge of absorption, by 0.4 eV on average, and was usually too wide.", "The remaining notes are on the crystal's structure and ground state.", "The gap in r²SCAN is typically 20 to 30% too narrow, by our tests.", "With spin–orbit coupling a gap in r²SCAN is usually too narrow, so it needn't be nearer the real one than the gap without."], "caution": "The crystal's structure or ground state is in some doubt; see the notes after the results.", "values": {"refractive_index_at_long_wavelengths": 2.7, "electronic_permittivity": 7.28, "refractive_index_at_589_nm": 3.07, "refractive_index_at_589_nm_by_polarisation": {"across c": 2.86, "along c": 3.44}, "birefringence_at_long_wavelengths": 0.372, "birefringence_at_589_nm": 0.587, "abbe_number": null, "onset_of_direct_absorption_at_1_per_μm_eV": 2.38, "onset_above_band_gap_eV": 0.31, "onset_of_direct_absorption_at_10_per_μm_eV": 2.65, "direct_absorption_at_589_nm_per_μm": 0, "efficiency_of_an_ideal_solar_cell_0.5_μm_thick_by_direct_absorption_percent": 12.2}, "structure": {"cell": {"a": 5.035, "c": 10.352}, "sites": [["Bi", "4e", 0, 0, 0.3363], ["W", "2a", 0, 0, 0], ["O", "4f", 0.2751, 0.2751, 0], ["O", "8j", 0.3189, 0.3189, 0.363]], "relaxed_in": "r²SCAN", "starting_structure": "a calculated one from the Alexandria database"}, "ground_state": {"method": "r²SCAN", "program": "dft", "energy_above_hull_meV_per_atom": 128, "magnetic_order": "none"}, "notes_on_the_results": {"notes": ["Every transition is moved up by 0.60 eV, which without the coupling would make the least direct gap 2.73 eV, as in HSE06. The coupling narrows r²SCAN's least direct gap by 0.36 eV, to 1.78 eV, which the shift makes 2.37 eV. It narrows r²SCAN's band gap by 0.31 eV, and the same change turns the 2.39 eV in HSE06 into 2.07 eV.", "Some polarisation reaches 1 per μm at 2.37 eV, and at 2.51 eV all of them do, a spread of 0.14 eV. By axis, it is first reached at 2.51 eV across c and 2.37 eV along c.", "Up to 9 eV, the mean ε₂, smoothed by 0.1 eV, has peaks of 7.8 at 3.0 eV, 7.5 at 3.7 eV and 8.7 at 5.1 eV.", "The mean index rises by 0.5892 from 656 to 486 nm, for an Abbe number of 3.5, which doesn't count, since the crystal absorbs at or near those wavelengths.", "Sunlight (AM1.5G) offers 13.0 mA/cm² above the band gap of 2.07 eV, of which a film 500 nm thick on a mirror, with no reflection at its front, absorbs 7.5 by direct transitions. With only the radiative loss of a perfect absorber with that gap, a film's efficiency would be 12.2%. With so indirect a gap a real film also absorbs with a phonon's help, as silicon does, and could be far more efficient.", "Without the coupling, by the same functional and shift, absorption would reach 1 per μm at 2.73 eV, which is 0.34 eV above its band gap of 2.39 eV; the index at 589 nm would be 2.86; a film's efficiency would be 6.9%.", "The remaining notes are on the crystal's structure and ground state.", "The crystal lies 128 meV per atom above another structure of this formula, a measured one (COD 2108252) in space group Pca2_1."]}, "run_times": {"this_property": ["r²SCAN single point (18 atoms, 75 k-points): 9 s on 4 vCPUs (AMD EPYC).", "HSE06 single point with band energies (18 atoms, 75 k-points, bands at 7 k-points): 29 s on 16 vCPUs (AMD EPYC).", "r²SCAN+SOC single point with band energies (18 atoms, 75 k-points, with a search for the band edges over many further k-points): 15 s on 16 vCPUs (AMD EPYC).", "r²SCAN+SOC single point with independent-particle optics (18 atoms, 64 k-points, 4,096-point k-mesh for the optics, 292 bands): 12 min on 16 vCPUs (AMD EPYC).", "r²SCAN single point with independent-particle optics (18 atoms, 64 k-points, 4,096-point k-mesh for the optics, 146 bands): 77 s on 16 vCPUs (AMD EPYC).", "r²SCAN single point with independent-particle optics (18 atoms, 64 k-points, 146 bands, k·p interpolation between the k-points): 58 s on 4 vCPUs (AMD EPYC).", "Together these used 3.9 vCPU-hours."]}}